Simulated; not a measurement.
{"material": "amorphous As₃₃Se₄₃S₂₄", "nominal_atomic_percent": {"As": 33.0, "S": 24.0, "Se": 43.0}, "how_its_cells_were_made": "A learned potential (a NEP) cooled 6 melts of about 100 atoms (starting temperature 1200 K) at 0.7 K/ps, under 0.3 GPa, and another, PET-MAD, annealed them. VASP, in r²SCAN+rVV10 without spin, then relaxed each glass's atoms and volume at 0 K. The melts were cooled under a load, which was chosen to bring six trial glasses near their measured densities. So fast a quench leaves more disorder than a real glass has, and the composition may really crystallise or unmix.", "cell": "Number 3 of 6. One cell's values scatter about the glass's.", "atoms_in_the_cell": {"As": 32, "S": 23, "Se": 42}, "structure": {"method": "A learned potential's quench, last relaxed in r²SCAN+rVV10 by our DFT code.", "cubic_cell_side_angstrom": 14.018, "positions_angstrom": {"As": [[10.5, 9.45, 10.68], [4.25, 9.0, 10.22], [10.99, 1.86, 6.21], [6.72, 4.55, 8.04], [12.92, 3.81, 3.14], [12.35, 10.38, 13.11], [5.53, 10.57, 3.48], [4.69, 9.1, 0.64], [12.8, 13.24, 8.07], [13.38, 0.16, 4.13], [11.55, 4.12, 12.05], [9.56, 0.14, 9.26], [13.28, 4.3, 9.33], [13.75, 6.6, 13.18], [5.28, 1.31, 6.9], [13.39, 10.92, 5.05], [9.84, 7.65, 2.19], [10.26, 9.52, 5.19], [3.69, 11.41, 6.52], [1.46, 6.21, 7.96], [7.02, 6.6, 1.53], [7.4, 8.01, 8.07], [2.43, 5.1, 0.94], [2.85, 0.54, 0.42], [9.75, 12.19, 0.32], [3.74, 2.79, 3.24], [2.02, 8.68, 5.47], [11.05, 6.89, 8.25], [2.04, 0.27, 7.74], [3.82, 6.1, 11.75], [7.51, 14.02, 2.1], [0.47, 3.15, 13.71]], "S": [[0.63, 4.15, 7.53], [13.82, 6.52, 9.53], [10.84, 12.34, 8.71], [9.11, 6.09, 0.72], [2.4, 2.18, 12.94], [3.18, 2.11, 7.06], [0.89, 4.87, 12.24], [5.1, 2.58, 1.43], [2.06, 1.5, 2.33], [11.41, 5.0, 4.35], [11.34, 2.38, 2.44], [10.34, 9.23, 12.93], [9.32, 0.31, 0.73], [3.07, 4.99, 3.09], [4.27, 6.05, 14.0], [4.7, 10.78, 11.58], [0.67, 9.48, 3.84], [10.27, 7.21, 10.36], [8.05, 4.67, 11.65], [6.95, 8.64, 0.46], [5.35, 3.37, 9.43], [11.37, 13.9, 5.18], [0.56, 7.05, 6.06]], "Se": [[4.6, 8.37, 2.98], [9.45, 3.02, 12.4], [2.36, 8.04, 11.36], [1.02, 7.04, 1.18], [7.51, 12.85, 9.4], [7.91, 10.56, 2.81], [11.81, 6.98, 3.47], [2.73, 11.72, 11.2], [6.6, 0.47, 10.77], [12.25, 1.56, 8.28], [6.06, 3.84, 11.55], [1.64, 10.33, 7.25], [6.84, 9.72, 6.46], [8.05, 7.04, 3.67], [14.01, 13.22, 10.23], [6.94, 3.49, 2.19], [7.82, 1.8, 3.64], [12.06, 5.21, 0.19], [2.92, 13.08, 4.91], [6.38, 13.33, 12.92], [12.18, 9.61, 6.67], [5.78, 7.41, 11.2], [5.56, 6.59, 7.4], [7.86, 11.6, 12.84], [8.31, 12.61, 3.88], [5.92, 3.52, 6.02], [12.63, 0.7, 1.88], [11.51, 10.87, 3.52], [8.86, 10.85, 6.77], [12.7, 2.04, 12.41], [8.88, 1.03, 7.1], [11.0, 4.51, 8.43], [1.39, 1.07, 9.9], [5.05, 0.02, 4.74], [3.92, 12.89, 8.4], [4.68, 11.43, 1.4], [0.82, 13.23, 0.04], [13.92, 2.35, 4.89], [1.63, 11.17, 13.27], [12.94, 9.83, 10.84], [11.5, 12.64, 12.74], [9.07, 6.83, 6.8]]}}, "density": {"method": "The volume that VASP's r²SCAN+rVV10 gave after the learned potential's quench.", "known_error": "It was about 4% under the measured density in 32 chalcogenide glasses and films.", "g_per_cm3": 3.89}, "thermal_conductivity": {"method": "Calculated by the harmonic theory of Allen and Feldman, in r²SCAN+rVV10 without spin, by our plane-wave PAW DFT code. That relaxed the cell's atoms again at its volume, to 0.003 eV/Å, and found its force constants by perturbation theory, at 300 eV and Γ. They were interpolated to 4×4×4 wavevectors, with the long-ranged forces of the Born charges. A mode's diffusivity sums its couplings to the others by the heat flux, and we gave that sum's delta function a Gaussian's standard deviation of 0.46 meV, which is four spacings of the lower half of the modes. The modes have Bose–Einstein statistics, and the structure is frozen at every temperature. Anharmonicity, the long free paths of sound waves, any electrons' heat and a film's interfaces are left out.", "known_error": "It usually reads low, and it failed its check on changes. For about 35 chalcogenide glasses and films at room temperature, it gave a median of about 0.75 of the measured value, and 0.6 to 1.15 for eight in ten. Most bulk selenides read about 0.7, as did Ge₂Sb₂Te₅, the best-measured film, while one laboratory's films and two Te-rich glasses mostly read high. It followed the changes among bulk Ge–Ga–Se glasses, but among like tellurides it did worse than assuming none. Other temperatures are unchecked, and many such glasses soften or crystallise below 600 K.", "at_300_k_w_per_m_k": 0.132, "along_x_y_and_z_at_300_k_w_per_m_k": [0.128, 0.149, 0.118], "by_temperature_w_per_m_k": {"100 K": 0.12, "150 K": 0.127, "200 K": 0.129, "250 K": 0.131, "300 K": 0.132, "400 K": 0.133, "500 K": 0.133, "600 K": 0.134}}, "dielectric_response": {"method": "Perturbation theory in r²SCAN+rVV10 by our DFT code, on one shifted k-point, with the ions' part from the harmonic modes at Γ. One soft mode can dominate that part in a cell.", "known_error": "These weren't checked against measurements, and defect levels in a quenched cell's gap can inflate them. In 99 chalcogenide cells the electronic constant was a median 6% above that of a method in VASP, and the static one 9%.", "electronic_dielectric_constant": 6.97, "static_dielectric_constant": 9.18, "mean_born_charges_e": {"As": 1.78, "S": -1.14, "Se": -0.73}}, "run_times": ["r²SCAN+rVV10 relaxation, perturbation theory with a field and Allen–Feldman sums in our DFT code (97 atoms): 712 s on 16 vCPUs (AMD EPYC)."]}